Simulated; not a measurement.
{"conductor": "Rh (fcc)", "space_group": "Fm-3m (225)", "shape": "a free-standing (110) film", "atoms_in_the_bare_cut's_repeat": "Rh9", "cover_on_the_upper_face": "O", "nominal_thickness_nm_at_r²SCAN's_lattice": 1.21, "series": ["The (110) films of Rh (fcc), with O on the upper face", "Covers on the 1.21 nm (110) film of Rh (fcc)"], "about": "The ballistic conductance counts the channels that are open along the current, with the atoms at rest. It's the most that this perfect periodic structure could pass, with ideal contacts, and isn't a resistivity: a real line conducts far less once it's longer than a mean free path, and roughness can scatter its surface's states most.", "method": "Plane-wave PAW DFT in VASP, in r²SCAN, PBEsol and RPBE, at 450 eV, with the datasets O and Rh_pv, about 13 Å of vacuum and no dipole correction. The structure is r²SCAN's, and in PBEsol and RPBE it's scaled evenly to that method's own bulk volume, without being relaxed again. The self-consistent run, which gives the work function, has a Gaussian smearing of 0.06 eV, and k-points that span 60 Å or more. In its fixed potential we took the bands and their slopes at 204 k-points in r²SCAN. Our own script then continued each level linearly across its cell of that mesh, found the chemical potential at 300 K, and averaged the number of open channels over the electrons' energies. The bulk's values are calculated likewise, along the same direction. The nominal thickness is that of a layer that holds the conductor's atoms at the bulk's mean volume for an atom. The adsorption energy is over the bare film and half of a molecule of O2, at 0 K and with no zero-point energy, so a negative one binds. 1 fΩ m² is 10⁻¹⁵ Ω m², and one quantum is 77.5 µS.", "structure_found_by": "It's a flat cut through the crystal. It keeps r²SCAN's bulk lattice along its plane, in the shortest repeat. PBEsol relaxed all its atoms, both as cut and from a shaken start with no symmetry. The shaken one ended no lower, to within 5 meV, so r²SCAN then relaxed the other. Longer repeats and other packings weren't searched, so it needn't be the lowest form, and a real film might reconstruct or break up. One O atom in each repeat was then set on the upper face at 6 places in turn, and the whole film was shaken and relaxed in PBEsol. Those ended up to 0.70 eV apart, and r²SCAN relaxed the lowest, in any symmetry that it nearly had and that cost it no energy. It did the same for the next that was over 0.02 eV higher, and this is the lower of the two. Other coverages, other orders and starts beneath the face weren't tried. The cover has one atom in each repeat of the bare film, or 9.8 per nm². It's perfectly ordered, so it changes the bands but scatters nothing. Its atoms lie 2.7 Å apart, in rows that are 3.8 Å apart and run at 0° to [1-10] and 90° to [001]. r²SCAN's relaxation has 0.1 eV of smearing, and k-points that span 40 Å or more. With those it also tried a start with parallel moments and one with mixed signs. The cell is 0.017 eV lower with moments, so it was relaxed again with them, and the other methods start from those. Each method's final run also started from larger moments, whose state is taken, with no further relaxation, if it's over 3 meV lower. Another magnetic order may be lower still. The bare film, with which it's compared, is magnetic.", "tests": "Our sums gave free electrons' exact conductance within 1% in one, two and three dimensions, but they can miscount at a node or a small gap, usually upwards, unless the mesh there is very fine. Several metals' bulk conductances are within about 1% of those that a second code, our DFT code, gave by another method, and CoSi's and CuAl2's within 3%. A finer mesh moved most tested bulks' by at most about 1%. In seven films, of Cu, Ru, Mo, NiAl, MoP, CoSi and NbAs, a cutoff of 600 eV, 5 Å more vacuum, denser k-points or a finer mesh for the bands moved r²SCAN's conductance by at most 1.1%, its excess energy by 0.4% and its work function by 0.03 eV (0.7%). ", "lab_check": "The conductance hasn't been checked against measurements. The work functions missed our check, on 24 clean faces of ten elements, in films of 1.5 nm or more, against Derry, Kern and Worth's recommended values (as arXiv:1902.07811 quotes them). On average r²SCAN's were 0.28 eV (5.9%) off, PBEsol's 0.20 eV (4.2%) and RPBE's 0.41 eV (8.7%), mostly too low, where our mark was 5%. Their changes between faces were 38 to 43% off, against a mark of 35%, though about 89% had the right sign.", "doubts": ["Some of these results are doubtful; see the notes after them."], "results": {"r²SCAN": {"ballistic_conductance_along": {"[1-10]": {"in_quanta_of_2e2_over_h_per_nm_of_width": 23.2, "per_area_of_the_cross_section_per_fOhm_m2": 1.49, "the_bulk's_per_fOhm_m2": 2.31, "over_the_bulk's": 0.643, "over_the_bare_film's": 0.892, "quanta_with_the_chemical_potential_shifted_by_eV": {"-0.2": 23.4, "-0.1": 23.9, "+0.1": 23.4, "+0.2": 22.6}, "percent_in_the_up_spin": 53, "conductivity_over_the_bulk's_if_all_states_had_one_lifetime": 0.447}, "[001]": {"in_quanta_of_2e2_over_h_per_nm_of_width": 18.1, "per_area_of_the_cross_section_per_fOhm_m2": 1.16, "the_bulk's_per_fOhm_m2": 2.38, "over_the_bulk's": 0.487, "over_the_bare_film's": 0.796, "quanta_with_the_chemical_potential_shifted_by_eV": {"-0.2": 18.5, "-0.1": 18.2, "+0.1": 18.2, "+0.2": 18.4}, "percent_in_the_up_spin": 54, "conductivity_over_the_bulk's_if_all_states_had_one_lifetime": 0.247}}, "density_of_states_at_the_chemical_potential_per_eV_and_atom_of_the_conductor": 1.38, "the_bulk's_density_of_states": 1.23, "mean_of_the_two_faces'_work_functions_eV": 5.94, "adsorption_energy_eV_per_atom": -1.65, "moments_in_the_atoms'_spheres_muB": {"least": -0.08, "most": 0.77, "sum": 1.32}, "another_state_of_the_spins": {"from": "larger starting moments", "the_cell's_energy_over_the_state_above_eV": 0.0, "moments_muB": {"least": -0.09, "most": 0.78, "sum": 1.12}}}, "PBEsol": {"lengths_scaled_by": 0.9935, "ballistic_conductance_along": {"[1-10]": {"in_quanta_of_2e2_over_h_per_nm_of_width": 24.4, "per_area_of_the_cross_section_per_fOhm_m2": 1.58, "the_bulk's_per_fOhm_m2": 2.33, "over_the_bulk's": 0.677, "over_the_bare_film's": 0.897, "quanta_with_the_chemical_potential_shifted_by_eV": {"-0.2": 22.2, "-0.1": 23.7, "+0.1": 24.6, "+0.2": 25.6}, "conductivity_over_the_bulk's_if_all_states_had_one_lifetime": 0.449}, "[001]": {"in_quanta_of_2e2_over_h_per_nm_of_width": 19.3, "per_area_of_the_cross_section_per_fOhm_m2": 1.24, "the_bulk's_per_fOhm_m2": 2.39, "over_the_bulk's": 0.52, "over_the_bare_film's": 0.769, "quanta_with_the_chemical_potential_shifted_by_eV": {"-0.2": 17.8, "-0.1": 17.7, "+0.1": 19.7, "+0.2": 21.1}, "conductivity_over_the_bulk's_if_all_states_had_one_lifetime": 0.24}}, "density_of_states_at_the_chemical_potential_per_eV_and_atom_of_the_conductor": 1.59, "the_bulk's_density_of_states": 1.24, "mean_of_the_two_faces'_work_functions_eV": 5.9, "adsorption_energy_eV_per_atom": -1.84, "moments_in_the_atoms'_spheres_muB": "none"}, "RPBE": {"lengths_scaled_by": 1.0128, "ballistic_conductance_along": {"[1-10]": {"in_quanta_of_2e2_over_h_per_nm_of_width": 23.8, "per_area_of_the_cross_section_per_fOhm_m2": 1.51, "the_bulk's_per_fOhm_m2": 2.26, "over_the_bulk's": 0.667, "over_the_bare_film's": 0.899, "quanta_with_the_chemical_potential_shifted_by_eV": {"-0.2": 21.6, "-0.1": 23.3, "+0.1": 24.1, "+0.2": 25.3}, "conductivity_over_the_bulk's_if_all_states_had_one_lifetime": 0.436}, "[001]": {"in_quanta_of_2e2_over_h_per_nm_of_width": 18.9, "per_area_of_the_cross_section_per_fOhm_m2": 1.19, "the_bulk's_per_fOhm_m2": 2.33, "over_the_bulk's": 0.513, "over_the_bare_film's": 0.752, "quanta_with_the_chemical_potential_shifted_by_eV": {"-0.2": 17.0, "-0.1": 17.6, "+0.1": 19.3, "+0.2": 20.8}, "conductivity_over_the_bulk's_if_all_states_had_one_lifetime": 0.238}}, "density_of_states_at_the_chemical_potential_per_eV_and_atom_of_the_conductor": 1.8, "the_bulk's_density_of_states": 1.38, "mean_of_the_two_faces'_work_functions_eV": 5.73, "adsorption_energy_eV_per_atom": -1.38, "moments_in_the_atoms'_spheres_muB": "none"}}, "agreement_on_the_conductance_per_area": {"[1-10]": {"range_across_methods_as_percent_of_their_mean": 6, "it_is": "below the bulk's in every method"}, "[001]": {"range_across_methods_as_percent_of_their_mean": 7, "it_is": "below the bulk's in every method"}}, "inside_the_film": {"about": "In r²SCAN. The shares of the conductance along [1-10] weigh each state by its projections on the atoms' spheres, which favour d orbitals.", "layers": 9, "spacings_of_the_top_layers_in_the_bulk_and_here_A": [[1.345, 1.353], [1.345, 1.304], [1.345, 1.383]], "the_cover": {"atoms_per_nm2": 9.8, "height_over_the_conductor's_highest_atom_A": 1.34, "bonds_within_1.25_times_its_shortest_A": {"Rh": [1.9, 1.9]}, "percent_of_the_conductance": 2.5}, "percent_of_the_conductance_by_layer_from_the_top": [["Rh", 10.6], ["Rh", 13.0], ["Rh", 11.3], ["Rh", 9.9], ["Rh", 10.5], ["Rh", 11.0], ["Rh", 10.0], ["Rh", 10.3], ["Rh", 10.8]]}, "structure_in_r²SCAN": {"repeat_A": [[2.6902, 0.0, 0.0], [0.0, 3.8045, 0.0]], "currents'_directions": {"[1-10]": [1.0, 0.0, 0.0], "[001]": [0.0, 1.0, 0.0]}, "atoms_A": [["Rh", 0.009, 0.028, 7.613], ["Rh", 1.355, 1.93, 8.815], ["Rh", 0.009, 0.028, 10.198], ["Rh", 1.355, 1.93, 11.562], ["Rh", 0.009, 0.028, 12.863], ["Rh", 1.355, 1.93, 14.207], ["Rh", 0.009, 0.028, 15.59], ["Rh", 1.355, 1.93, 16.894], ["Rh", 0.009, 0.028, 18.247], ["O", 1.355, 0.028, 19.584]], "their_moments_muB": [0.74, 0.44, 0.0, -0.03, 0.0, -0.07, -0.02, 0.02, 0.05, 0.01]}, "notes_on_the_results": {"doubts": ["It has moments in r²SCAN, unlike the bulk in these runs. r²SCAN tends to overestimate a metal's moments, so they may be too large or spurious.", "The methods differ by over half on the largest moment, which is part of their spread.", "In r²SCAN two starts ended in different states of the spins. "]}, "run_times": ["r²SCAN relaxation of a bulk crystal, in VASP, 2 runs (1 atoms): 15 to 30 s each on 16 vCPUs (AMD EPYC).", "r²SCAN bands of a bulk crystal, in VASP (1 atoms): 231 s on 16 vCPUs (Intel Xeon).", "PBEsol relaxation of a bulk crystal, in VASP, 2 runs (1 atoms): 5 to 12 s each on 16 vCPUs (AMD EPYC).", "PBEsol bands of a bulk crystal, in VASP (1 atoms): 99 s on 16 vCPUs (AMD EPYC).", "RPBE relaxation of a bulk crystal, in VASP, 2 runs (1 atoms): 14 to 16 s each on 16 vCPUs (AMD EPYC).", "RPBE bands of a bulk crystal, in VASP (1 atoms): 103 s on 16 vCPUs (AMD EPYC).", "PBEsol relaxation of a film, in VASP, 10 runs (9 to 10 atoms): 85 to 1,641 s each on 16 vCPUs (AMD EPYC, Intel Xeon).", "r²SCAN relaxation of a film, in VASP, 6 runs (9 to 10 atoms): 489 to 1,986 s each on 16 vCPUs (AMD EPYC, Intel Xeon).", "r²SCAN single point of a film, in VASP, 9 runs (9 to 10 atoms): 667 to 2,124 s each on 16 vCPUs (AMD EPYC, Intel Xeon).", "r²SCAN bands of a film, in VASP, 2 runs (9 to 10 atoms): 4,212 to 4,309 s each on 16 vCPUs (AMD EPYC).", "r²SCAN single point of a bulk crystal, in VASP (1 atoms): 80 s on 16 vCPUs (AMD EPYC).", "PBEsol bands of a film, in VASP, 2 runs (9 to 10 atoms): 1,453 to 1,729 s each on 16 vCPUs (AMD EPYC, Intel Xeon).", "PBEsol single point of a film, in VASP, 3 runs (9 to 10 atoms): 378 to 697 s each on 16 vCPUs (AMD EPYC, Intel Xeon).", "PBEsol single point of a bulk crystal, in VASP (1 atoms): 42 s on 16 vCPUs (Intel Xeon).", "RPBE bands of a film, in VASP, 2 runs (9 to 10 atoms): 1,089 to 1,446 s each on 16 vCPUs (Intel Xeon).", "RPBE single point of a film, in VASP, 3 runs (9 to 10 atoms): 445 to 1,074 s each on 16 vCPUs (AMD EPYC, Intel Xeon).", "RPBE single point of a bulk crystal, in VASP (1 atoms): 30 s on 16 vCPUs (AMD EPYC).", "r²SCAN relaxation of a molecule, in VASP, 2 runs (2 atoms): 24 to 63 s each on 16 vCPUs (AMD EPYC).", "r²SCAN single point of a molecule, in VASP (2 atoms): 34 s on 16 vCPUs (AMD EPYC).", "PBEsol relaxation of a molecule, in VASP, 2 runs (2 atoms): 14 to 30 s each on 16 vCPUs (AMD EPYC).", "PBEsol single point of a molecule, in VASP (2 atoms): 14 s on 16 vCPUs (AMD EPYC).", "RPBE relaxation of a molecule, in VASP, 2 runs (2 atoms): 17 to 28 s each on 16 vCPUs (AMD EPYC).", "RPBE single point of a molecule, in VASP (2 atoms): 13 s on 16 vCPUs (AMD EPYC)."]}